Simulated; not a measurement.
{"film": "amorphous Hf₂Si₂O₅N₂", "gas": "HBr", "bond": "Si–N", "reaction": "Si–N + HBr → Si–Br + H–N", "method": "Plane-wave PAW DFT in VASP 6.6.1, at Γ, in fixed periodic cells with one molecule and no spin. The learned potential PET-MAD, with D3(BJ), proposed paths from each bond's roomiest sides, chose the bonds that DFT repeats, and chose the optimiser's steps. r²SCAN+rVV10 converged every minimum and saddle on its own forces at 400 eV, and relaxed down both sides of each saddle. Vibrations, and the energies that an outcome or a doubt quotes, are also at those settings. The other energies are single points at those structures, at 600 eV and with harder PAW datasets for most non-metals, in r²SCAN+rVV10, r²SCAN, rev-vdW-DF2 and PBE0-D3(BJ), of which the last three may prefer other structures. The top and the products were also tried as a triplet and with opposed spins, in r²SCAN+rVV10.", "cells": "The film is modelled by 6 periodic cells, with no surface, which were chosen from 12 for a low energy, a wide gap and few dangling bonds. First the learned potential PET-MAD-S 1.6 quenched them from the melt at a median of about 70 K/ps, with springs to keep hot anions from pairing. r²SCAN, in an earlier build of our DFT code, then aged each by keeping whichever of over 100 local disturbances lowered it, and r²SCAN+rVV10 relaxed it to zero stress. This record uses 3 of them, with their atoms relaxed again in VASP.", "atoms_in_a_cell": {"Hf": 20, "N": 20, "O": 50, "Si": 20}, "check_against_measurements": "These reactions missed our check against the literature, which is thin, and covers only H₂O and H₂ at Si–O, Ge–O, Si–Si and Si–N. With zero-point energies, r²SCAN+rVV10's lowest energies of reaction were 0.5 to 1.6 eV under four measured enthalpies, in silica, a sodium silicate and amorphous silicon, with one sign right. That mean error of 1.1 eV, or 530% of their size, misses both our first mark of 35% and the looser 0.3 eV that replaced it. Looking afterwards, we found each measured value between our lowest and typical ones, so these quickly made cells' most strained bonds are probably weaker than those that such measurements see. Only two of three measured orders were right, as H₂ came out harder to free from silicon than from its nitride. Two barriers met their mark of 25% on average, which says little: H₂'s release from silicon was 36% too high, and SiO₂'s typical barrier for H₂O matched a value that a model only extrapolates from the growth of cracks.", "known_errors": "In 14 such reactions of small molecules, all four functionals put the top too low against CCSD(T), by 0.16 to 0.23 eV on average (12 to 18%). So their agreement doesn't bound the error, and a rate may be 10³ to 10⁴ times too high at 25 °C, though tunnelling would raise the true one. Their energies of reaction were 0.03 to 0.05 eV off (4 to 8%). At 26 bonds in films, none of them a sulphide or selenide, our second DFT code agreed in r²SCAN+rVV10 to about 0.01 eV (1 to 2%). So did a 2×2×2 mesh, but for In₂O₃ and silicon's Si–Si, where it was 0.05 to 0.08 eV higher (3 to 13%). The search can miss the molecule's lowest pose near a bond, which leaves a barrier too low. The rest is by the learned potential. In a cell twice as wide, tops moved by 0.05 eV on average (3%) and products by 0.08 eV (13%), mostly down. The choice of random bonds leaves a typical value unsure by about 0.2 eV (11% of a top, and 27% of an energy of reaction), and a lowest value depends on these cells' few most strained bonds. The search is less sure in a film with a metal. In three of six such cases, twice the effort found a top or products 0.3 to 0.4 eV lower (about half the lowest values' mean size). It moved medians by up to 0.4 eV (45% of their mean size) for H₂O, and by up to 1.9 eV (160%) for HBr in Al₂O₃, so a large molecule's typical values in a dense film mean little.", "definitions": "The molecule H–Y splits across one of the film's bonds M–X, to give M–Y and X–H. Here M is Si, X is N, and Y is the molecule's Br. In a silicate X may have no second Si, so that the reaction there cuts no bridge between two Si. Energies over the free gas include the strain of making room in a cell of fixed volume, which a surface would spare, and which can outweigh the bonds' own energies in a dense film or for a large molecule. The molecule reacts alone, inside the film. A second molecule, a surface, a charge or a radical can lower the barrier greatly. Other reactions, as where H goes to an atom that isn't bonded to M, weren't searched, and may be easier or end lower. These products too may lie lower once they have moved further apart. The top is the path's highest saddle, and the barrier counts from the lowest minimum found before it, which is usually the intact molecule near the bond or bound to M. Its way through the film to that minimum isn't included, and may be the slower step. The potential also proposed other forms of the molecule and of the products near the path's two ends, and the ways between those and the path weren't followed. The energy of reaction is that of the products' lowest form found. Where the film relaxed lower once the gas was taken away, energies count from that. Rates are for one bond, by harmonic transition-state theory, with no tunnelling or back reaction. Only the molecule, M, X and X's own H vibrate, none more softly than 60 cm⁻¹. A prefactor goes with the barrier as given, and so holds the zero-point term. The rate at 1 bar is the rate once there times the chance that a molecule is there, in equilibrium with an ideal gas, and free energies have each gas at 1 bar. The film needn't last at these temperatures.", "search": "The cells have 92 such bonds. The potential searched 24 at random, and 24 more whose tops or products were their cell's lowest in a quicker look at the rest. At the random ones it found products that didn't last at 17, a saddle at 3, no path at 2, other bonds reacting too or instead at 1 and the molecule falling apart once it was put there at 1. Those counts aren't DFT's. At each bond with a barrier the potential then tried eight more poses of the intact molecule, and any in which the film had moved far or settled was passed over. DFT relaxed the lowest if it looked likely to add at least 0.08 eV and a tenth to the barrier, beyond any lasting change of the film at the path's start. ", "summary_eV": {"the lowest top over the free gas": {"r²SCAN+rVV10": 1.78, "r²SCAN": 2.22, "rev-vdW-DF2": 1.89, "PBE0-D3(BJ)": 1.69, "note": "Of the 5 bonds studied, the molecule splits at another bond first at 2 and falls apart with no barrier once it's put there at 1. The lowest start with no barrier lies about 2.5 eV over the free gas, in r²SCAN+rVV10. M and X stay bonded. The path's stretches weren't all joined by saddles' own descents, so it may have a further hump."}, "the barrier at the bond with the lowest top": {"r²SCAN+rVV10": 1.37, "r²SCAN": 1.38, "rev-vdW-DF2": 1.35, "PBE0-D3(BJ)": 1.35, "note": "Of the 5 bonds studied, the molecule splits at another bond first at 2 and falls apart with no barrier once it's put there at 1. M and X stay bonded. The path's stretches weren't all joined by saddles' own descents, so it may have a further hump."}, "the lowest energy of reaction": {"r²SCAN+rVV10": -0.54, "r²SCAN": -0.13, "rev-vdW-DF2": -0.31, "PBE0-D3(BJ)": -0.77}, "a typical top over the free gas": {"note": "Of the 3 typical bonds studied, the molecule splits at another bond first at 1 and falls apart with no barrier once it's put there at 1."}, "a typical barrier": {"note": "Of the 3 typical bonds studied, the molecule splits at another bond first at 1 and falls apart with no barrier once it's put there at 1."}, "a typical energy of reaction": {"r²SCAN+rVV10": 0.51, "r²SCAN": 0.94, "rev-vdW-DF2": 0.65, "PBE0-D3(BJ)": 0.29, "note": "It's over 3 bonds. The potential found a path of this reaction's own at only 4 of 24 random bonds. M and X stay bonded at 2 of them."}}, "methods_agree_on": {"the sign of the lowest energy of reaction": true, "the sign of a typical energy of reaction": true, "the order of the bonds' tops": true, "the order of their energies of reaction": true}, "bonds": [{"cell": 3, "atoms_M_and_X": [92, 33], "chosen_for": "being typical", "outcome": "By DFT, the molecule splits at another bond first, so only these products are given, as DFT relaxed them from the potential's. M and X stay bonded in the products.", "over_the_free_gas_and_the_bare_film_eV": {"products": {"r²SCAN+rVV10": 1.15, "r²SCAN": 1.61, "rev-vdW-DF2": 1.24, "PBE0-D3(BJ)": 0.96}}, "r²SCAN+rVV10": {"zero-point_energies_to_add_eV": {"products": 0.17}, "bare_film": {"M's_neighbours_Å": "O 1.59, N 1.72, N 1.72, O 1.73", "X's_neighbours_Å": "Si 1.72, Si 1.72, Si 1.75", "angles_at_X_from_M_degrees": [109, 128], "distances_Å": {"M–X": 1.72}, "Bader_charges": {"M": 3.15, "X": -2.31}, "gap_at_Γ_eV": {"r²SCAN+rVV10": 3.23, "PBE0-D3(BJ)": 4.96}}, "products": {"distances_Å": {"M–X": 1.88, "M–Y": 2.48, "Y–H": 3.79, "X–H": 1.05}, "Bader_charges": {"M": 3.09, "X": -2.09, "Y": -0.66, "H": 0.51}, "Y's_neighbours_Å": "Si 2.48, Hf 2.86, Hf 2.91", "other_bonds_changed": {"made": {"Hf–Br(Y)": 2}}, "gap_at_Γ_eV": {"r²SCAN+rVV10": 3.32, "PBE0-D3(BJ)": 5.03}}, "atoms_about_M_in_the_products_Å": "Si(M) 0.00 0.00 0.00; O -0.96 -0.51 -1.16; N 1.10 1.32 0.14; O -1.23 0.90 0.91; N(X) 0.23 -1.32 1.32; H(H) -0.76 -1.63 1.38; Br(Y) 1.73 -1.07 -1.41; Si -2.49 0.03 1.43; O -2.30 -1.51 0.94; Si 0.73 -0.43 2.83; O 0.58 1.20 2.81; Hf 1.85 1.75 -1.90; Hf -0.54 -0.57 -3.16; Si 0.94 -3.03 1.13; O 2.33 -0.54 2.56; O 0.25 -3.79 -0.15; O -2.36 -0.02 3.02; O 2.56 -2.99 1.04; N -0.18 -1.04 4.17; O 3.25 0.77 -2.88; O 0.59 -3.67 2.56; O 0.97 -3.39 -3.14; O 4.12 -2.27 -0.85; O -2.44 -2.64 3.62", "rates": {"25 °C": {"free_energy_of_reaction_eV": 1.8}, "400 °C": {"free_energy_of_reaction_eV": 2.42}, "900 °C": {"free_energy_of_reaction_eV": 3.24}}}}, {"cell": 3, "atoms_M_and_X": [93, 40], "chosen_for": "a low top and being typical", "outcome": "The path has one saddle. The barrier counts from another minimum of the molecule's, which lies 1.09 eV under the path's start. That minimum was found close by in another search, which may not be among these runs. The molecule rests on another atom than M, and the barrier includes its move from there, where it may split more easily. M and X stay bonded in the products.", "over_the_free_gas_and_the_bare_film_eV": {"before the top": {"r²SCAN+rVV10": 0.41, "r²SCAN": 0.85, "rev-vdW-DF2": 0.54, "PBE0-D3(BJ)": 0.34}, "top": {"r²SCAN+rVV10": 1.78, "r²SCAN": 2.22, "rev-vdW-DF2": 1.89, "PBE0-D3(BJ)": 1.69}, "products": {"r²SCAN+rVV10": 0.91, "r²SCAN": 1.33, "rev-vdW-DF2": 1.01, "PBE0-D3(BJ)": 0.69}}, "barrier_eV": {"r²SCAN+rVV10": 1.37, "r²SCAN": 1.38, "rev-vdW-DF2": 1.35, "PBE0-D3(BJ)": 1.35}, "r²SCAN+rVV10": {"zero-point_energies_to_add_eV": {"before the top": 0.06, "top": 0.0, "products": 0.17}, "top's_imaginary_wavenumber_with_the_rest_of_the_film_held_per_cm": 727, "bare_film": {"M's_neighbours_Å": "O 1.65, O 1.66, N 1.72, N 1.75", "X's_neighbours_Å": "Si 1.73, Si 1.75, Si 1.78", "angles_at_X_from_M_degrees": [110, 120], "distances_Å": {"M–X": 1.75}, "Bader_charges": {"M": 3.15, "X": -2.3}, "gap_at_Γ_eV": {"r²SCAN+rVV10": 3.23, "PBE0-D3(BJ)": 4.96}}, "before the top": {"distances_Å": {"M–X": 1.75, "M–Y": 5.86, "Y–H": 1.44, "X–H": 4.91}, "Bader_charges": {"M": 3.15, "X": -2.3, "Y": -0.18, "H": 0.23}, "Y's_neighbours_Å": "H 1.44, Hf 3.13", "other_bonds_changed": {"made": {"Hf–Br(Y)": 1}}, "gap_at_Γ_eV": {"r²SCAN+rVV10": 3.25, "PBE0-D3(BJ)": 4.98}}, "top": {"distances_Å": {"M–X": 1.79, "M–Y": 3.27, "Y–H": 1.65, "X–H": 1.47}, "Bader_charges": {"M": 3.15, "X": -2.17, "Y": -0.4, "H": 0.34}, "other_bonds_changed": {"made": {"Hf–Br(Y)": 1}}, "gap_at_Γ_eV": {"r²SCAN+rVV10": 3.04, "PBE0-D3(BJ)": 4.76}}, "products": {"distances_Å": {"M–X": 2.11, "M–Y": 2.42, "Y–H": 2.37, "X–H": 1.03}, "Bader_charges": {"M": 3.02, "X": -2.0, "Y": -0.59, "H": 0.47}, "Y's_neighbours_Å": "Si 2.42, Hf 2.84", "other_bonds_changed": {"made": {"Hf–Br(Y)": 1, "Hf–O": 1}, "parted": {"Hf–N": 1}}, "gap_at_Γ_eV": {"r²SCAN+rVV10": 3.2, "PBE0-D3(BJ)": 4.93}}, "atoms_about_M_at_the_top_Å": "Si(M) 0.00 0.00 0.00; O 1.63 0.15 -0.09; O -0.43 1.58 0.10; N -0.38 -0.85 -1.44; N(X) -0.76 -0.79 1.42; H(H) 0.28 -1.83 1.36; Si -0.63 0.30 -2.68; Si -0.17 0.03 2.88; O 0.90 1.27 2.46; O -2.91 0.31 0.23; Si -2.65 -0.86 1.35; Br(Y) 1.72 -2.56 1.08; O -0.52 -3.26 -0.33; O 1.58 -2.70 -1.81; Hf 3.60 -0.61 0.40; O 3.01 -0.28 2.31; O -1.48 0.74 3.44; O -3.17 -2.31 0.86; N 0.27 -0.98 4.11; O 4.49 -2.27 0.07; O 1.42 -3.51 3.52; O 3.53 -4.78 0.36", "rates": {"25 °C": {"log10_prefactor_per_s": 13.1, "log10_rate_once_there_per_s": -10.1, "log10_rate_at_1_bar_per_s": -25.5, "its_range_over_the_methods": [-32.9, -23.9], "free_energy_of_reaction_eV": 1.55}, "400 °C": {"log10_prefactor_per_s": 12.6, "log10_rate_once_there_per_s": 2.3, "log10_rate_at_1_bar_per_s": -8.7, "its_range_over_the_methods": [-12.0, -8.0], "free_energy_of_reaction_eV": 2.18}, "900 °C": {"log10_prefactor_per_s": 12.4, "log10_rate_once_there_per_s": 6.5, "log10_rate_at_1_bar_per_s": -2.9, "its_range_over_the_methods": [-4.7, -2.4], "free_energy_of_reaction_eV": 2.98}}}, "doubts": ["Some of these results are doubtful; see the notes after them."], "notes_on_the_results": {"doubts": ["The path's stretches weren't all joined by saddles' own descents, so it may have a further hump."]}}, {"cell": 3, "atoms_M_and_X": [97, 22], "chosen_for": "a low top", "outcome": "By DFT, the molecule splits at another bond first, so only these products are given, as DFT relaxed them from the potential's. M and X stay bonded in the products.", "over_the_free_gas_and_the_bare_film_eV": {"products": {"r²SCAN+rVV10": 0.05, "r²SCAN": 0.49, "rev-vdW-DF2": 0.15, "PBE0-D3(BJ)": -0.06}}, "r²SCAN+rVV10": {"zero-point_energies_to_add_eV": {"products": 0.13}, "bare_film": {"M's_neighbours_Å": "O 1.60, O 1.64, O 1.69, N 1.69", "X's_neighbours_Å": "Si 1.69, Hf 2.16, Hf 2.16, Hf 2.28", "angles_at_X_from_M_degrees": [95, 97, 138], "distances_Å": {"M–X": 1.69}, "Bader_charges": {"M": 3.18, "X": -1.96}, "gap_at_Γ_eV": {"r²SCAN+rVV10": 3.23, "PBE0-D3(BJ)": 4.96}}, "products": {"distances_Å": {"M–X": 1.76, "M–Y": 2.37, "Y–H": 3.23, "X–H": 1.04}, "Bader_charges": {"M": 3.12, "X": -1.82, "Y": -0.69, "H": 0.43}, "Y's_neighbours_Å": "Si 2.37, Hf 3.21", "gap_at_Γ_eV": {"r²SCAN+rVV10": 3.27, "PBE0-D3(BJ)": 5.01}}, "atoms_about_M_in_the_products_Å": "Si(M) 0.00 0.00 0.00; O -1.32 -0.93 -0.34; O 1.06 1.34 0.02; N(X) 1.17 -1.08 0.73; O -0.71 0.68 1.48; H(H) 1.61 -1.69 0.02; Br(Y) 0.37 0.14 -2.34; Si -1.53 2.18 1.38; Hf 2.90 0.35 0.76; Hf 0.30 -0.34 3.10; O -0.18 -3.58 0.24; O -0.66 -2.16 2.84; N 2.23 0.66 2.88; Hf 1.10 -3.14 1.83; O 3.75 0.10 -1.02; O 3.08 -2.37 -1.54; O 1.72 -1.85 3.44; N 2.95 -3.54 1.05", "rates": {"25 °C": {"free_energy_of_reaction_eV": 0.63}, "400 °C": {"free_energy_of_reaction_eV": 1.21}, "900 °C": {"free_energy_of_reaction_eV": 1.95}}}}, {"cell": 3, "atoms_M_and_X": [104, 29], "chosen_for": "a low top", "outcome": "The path has 2 saddles. The molecule rests on another atom than M, and the barrier includes its move from there, where it may split more easily. With the rest of the film held, the reacting atoms have no unstable vibration at the top, so their softest stands in for it, and any rate is rougher.", "over_the_free_gas_and_the_bare_film_eV": {"before the top": {"r²SCAN+rVV10": 0.42, "r²SCAN": 0.86, "rev-vdW-DF2": 0.55, "PBE0-D3(BJ)": 0.36}, "top": {"r²SCAN+rVV10": 1.96, "r²SCAN": 2.39, "rev-vdW-DF2": 2.06, "PBE0-D3(BJ)": 1.87}, "products": {"r²SCAN+rVV10": 0.16, "r²SCAN": 0.56, "rev-vdW-DF2": 0.48, "PBE0-D3(BJ)": -0.1}}, "barrier_eV": {"r²SCAN+rVV10": 1.54, "r²SCAN": 1.53, "rev-vdW-DF2": 1.51, "PBE0-D3(BJ)": 1.51}, "r²SCAN+rVV10": {"zero-point_energies_to_add_eV": {"before the top": 0.06, "top": 0.12, "products": 0.15}, "each_step's_start,_saddle_and_end_over_the_path's_start,_at_the_search's_settings,_eV": [[0.0, 1.21, 0.03], [0.08, 1.55, -0.22]], "bare_film": {"M's_neighbours_Å": "O 1.63, O 1.69, N 1.70, N 1.78", "X's_neighbours_Å": "Si 1.78, Hf 2.21, Hf 2.28, Hf 2.31", "angles_at_X_from_M_degrees": [98, 112, 136], "distances_Å": {"M–X": 1.78}, "Bader_charges": {"M": 3.15, "X": -1.98}, "gap_at_Γ_eV": {"r²SCAN+rVV10": 3.23, "PBE0-D3(BJ)": 4.96}}, "before the top": {"distances_Å": {"M–X": 1.77, "M–Y": 4.48, "Y–H": 1.45, "X–H": 3.32}, "Bader_charges": {"M": 3.15, "X": -1.99, "Y": -0.2, "H": 0.24}, "Y's_neighbours_Å": "H 1.45, Hf 3.12", "other_bonds_changed": {"made": {"Hf–Br(Y)": 1}}, "gap_at_Γ_eV": {"r²SCAN+rVV10": 3.23, "PBE0-D3(BJ)": 4.97}}, "top": {"distances_Å": {"M–X": 1.92, "M–Y": 2.76, "Y–H": 2.27, "X–H": 1.05}, "Bader_charges": {"M": 3.05, "X": -1.84, "Y": -0.62, "H": 0.45}, "other_bonds_changed": {"made": {"Hf–Br(Y)": 1}}, "gap_at_Γ_eV": {"r²SCAN+rVV10": 2.71, "PBE0-D3(BJ)": 4.34}}, "products": {"distances_Å": {"M–X": 3.35, "M–Y": 2.19, "Y–H": 2.25, "X–H": 1.03}, "Bader_charges": {"M": 3.09, "X": -1.62, "Y": -0.67, "H": 0.37}, "Y's_neighbours_Å": "Si 2.19", "other_bonds_changed": {"made": {"Hf–O": 1}, "parted": {"Hf–O": 1}}, "gap_at_Γ_eV": {"r²SCAN+rVV10": 3.42, "PBE0-D3(BJ)": 5.14}}, "atoms_about_M_at_the_top_Å": "Si(M) 0.00 0.00 0.00; O -0.35 1.56 0.25; O -0.10 -0.50 1.62; N -1.39 -0.60 -0.85; N(X) 1.08 -1.44 -0.67; H(H) 1.67 -0.73 -1.17; Br(Y) 2.25 1.42 -0.71; Si -0.30 -2.14 1.87; Si -0.11 2.49 1.56; Hf -0.63 -2.82 -1.18; O 3.37 -0.45 1.14; O 1.24 -2.69 2.04; Hf 2.81 -2.27 0.73; O 2.64 -0.32 -2.99; Hf 2.41 -2.20 -2.77; O 3.86 -2.28 -1.13; O 1.91 4.31 -0.79; O 3.52 2.30 -3.21", "rates": {"25 °C": {"log10_prefactor_per_s": 11.0, "log10_rate_once_there_per_s": -15.0, "log10_rate_at_1_bar_per_s": -30.5, "its_range_over_the_methods": [-37.8, -29.1], "free_energy_of_reaction_eV": 0.77}, "400 °C": {"log10_prefactor_per_s": 11.6, "log10_rate_once_there_per_s": 0.1, "log10_rate_at_1_bar_per_s": -11.0, "its_range_over_the_methods": [-14.2, -10.4], "free_energy_of_reaction_eV": 1.38}, "900 °C": {"log10_prefactor_per_s": 11.8, "log10_rate_once_there_per_s": 5.2, "log10_rate_at_1_bar_per_s": -4.2, "its_range_over_the_methods": [-6.1, -3.9], "free_energy_of_reaction_eV": 2.16}}}, "doubts": ["Some of these results are doubtful; see the notes after them."], "notes_on_the_results": {"doubts": ["The path's stretches weren't all joined by saddles' own descents, so it may have a further hump."]}}, {"cell": 3, "atoms_M_and_X": [109, 40], "chosen_for": "low products and being typical", "outcome": "The intact molecule has a shallow minimum there, from which a scan found no hump of over 0.06 eV.", "over_the_free_gas_and_the_bare_film_eV": {"before the top": {"r²SCAN+rVV10": 2.5, "r²SCAN": 2.93, "rev-vdW-DF2": 2.5, "PBE0-D3(BJ)": 2.24}, "products": {"r²SCAN+rVV10": -0.54, "r²SCAN": -0.13, "rev-vdW-DF2": -0.31, "PBE0-D3(BJ)": -0.77}}, "r²SCAN+rVV10": {"zero-point_energies_to_add_eV": {"before the top": 0.07, "products": 0.19}, "bare_film": {"M's_neighbours_Å": "O 1.62, O 1.64, O 1.64, N 1.78", "X's_neighbours_Å": "Si 1.73, Si 1.75, Si 1.78", "angles_at_X_from_M_degrees": [116, 120], "distances_Å": {"M–X": 1.78}, "Bader_charges": {"M": 3.21, "X": -2.3}, "gap_at_Γ_eV": {"r²SCAN+rVV10": 3.23, "PBE0-D3(BJ)": 4.96}}, "before the top": {"distances_Å": {"M–X": 1.84, "M–Y": 2.75, "Y–H": 1.45, "X–H": 2.11}, "Bader_charges": {"M": 3.19, "X": -2.29, "Y": -0.21, "H": 0.22}, "Y's_neighbours_Å": "H 1.45, Si 2.67", "other_bonds_changed": {"made": {"Si–Br(Y)": 1}}, "gap_at_Γ_eV": {"r²SCAN+rVV10": 3.23, "PBE0-D3(BJ)": 4.96}}, "products": {"distances_Å": {"M–X": 3.58, "M–Y": 2.15, "Y–H": 2.51, "X–H": 1.02}, "Bader_charges": {"M": 3.14, "X": -2.02, "Y": -0.7, "H": 0.49}, "Y's_neighbours_Å": "Si 2.15", "gap_at_Γ_eV": {"r²SCAN+rVV10": 3.18, "PBE0-D3(BJ)": 4.9}}, "atoms_about_M_in_the_products_Å": "Si(M) 0.00 0.00 0.00; O -0.91 0.59 1.18; O -0.73 -1.19 -0.80; O 0.46 1.19 -1.02; Br(Y) 1.44 -1.09 1.17; Si -1.75 2.04 1.18; Si 0.35 1.38 -2.63; O 1.96 1.92 1.76; N(X) 3.56 0.39 0.00; H(H) 3.62 -0.63 0.03; Si 3.39 1.24 1.46; O 3.00 -2.14 -1.59; Si 3.73 1.10 -1.48; N 3.10 0.24 -2.84; O 1.22 -3.19 2.87; Si 1.24 -4.04 1.54; O 3.34 2.70 -1.37; N 3.75 0.33 2.80; O 4.40 2.57 1.20; O 4.68 -2.15 1.77; O 5.31 1.17 -1.92; O 6.34 0.88 0.62", "rates": {"25 °C": {"free_energy_of_reaction_eV": 0.11}, "400 °C": {"free_energy_of_reaction_eV": 0.74}, "900 °C": {"free_energy_of_reaction_eV": 1.54}}}}], "run_times": ["r²SCAN+rVV10 relaxation of the film alone, in VASP, 3 runs (110 atoms): 228 to 423 s each on 16 vCPUs (AMD EPYC, Intel Xeon).", "a search for the reaction's paths with the learned potential PET-MAD and D3(BJ), 3 runs (112 atoms): 3,793 to 8,844 s each on 8 vCPUs (Intel Xeon).", "r²SCAN+rVV10 search for the saddle and its two sides, in VASP, with the learned potential PET-MAD choosing the steps, 5 runs (112 atoms): 1,307 to 8,202 s each on 16 vCPUs (AMD EPYC, Intel Xeon).", "r²SCAN+rVV10 relaxation of the products, in VASP, with the learned potential PET-MAD choosing the steps, 5 runs (112 atoms): 275 to 644 s each on 16 vCPUs (AMD EPYC, Intel Xeon).", "single points in r²SCAN+rVV10, then rev-vdW-DF2, then r²SCAN, then PBE0-D3(BJ), in VASP, 12 runs (2 to 112 atoms): 338 to 3,234 s each on 16 vCPUs (AMD EPYC, Intel Xeon).", "r²SCAN+rVV10 vibrations of the reacting atoms, by finite differences, in VASP, 15 runs (110 to 112 atoms): 686 to 3,293 s each on 16 vCPUs (AMD EPYC, Intel Xeon).", "r²SCAN+rVV10 single points with no spin, opposed spins and as a triplet, in VASP, 7 runs (112 atoms): 1,347 to 2,850 s each on 16 vCPUs (AMD EPYC, Intel Xeon).", "r²SCAN+rVV10 relaxation of the film once the gas is taken out, in VASP, with the learned potential PET-MAD choosing the steps, 5 runs (110 atoms): 417 to 608 s each on 16 vCPUs (AMD EPYC, Intel Xeon).", "a search for the molecule's other poses with the learned potential PET-MAD and D3(BJ), 2 runs (112 atoms): 72 to 108 s each on 4 vCPUs (AMD EPYC).", "r²SCAN+rVV10 relaxation and vibrations of the free gas, in VASP (2 atoms): 370 s on 16 vCPUs (AMD EPYC)."]}